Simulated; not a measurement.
{"property": "capture of carriers at a defect's level", "host": "orthorhombic Si₂N₂O", "formula": "Si2N2O", "space_group": "Cmc2_1", "defect": "N on a site of O", "symbol": "N_O", "level": "(0/-1)", "series": ["Capture at the levels of N_O in orthorhombic Si₂N₂O", "Capture at the (0/-1) level of N_O in orthorhombic Si₂N₂O, alone and with a neighbouring defect", "Capture at the (0/-1) level of defects on a site of O in orthorhombic Si₂N₂O", "Capture at the (0/-1) level of N on an anion's site, in several hosts"], "method": "Every value is calculated by DFT, and not measured, in our plane-wave PAW DFT code. Each is under its method's name: the screened hybrid HSE06; DD-r²SCAN, which is r²SCAN with a share of 1/ε∞ = 0.311 of unscreened exact exchange; the middle-range hybrid HISS; or plain r²SCAN, whose gap is too narrow. The cell has 160 sites, on r²SCAN's lattice, with one mean-value k-point and smooth cutoffs centred on 510 eV (HSE06 and HISS) and 540 eV (DD-r²SCAN and r²SCAN). Each charge's start came from a search of many sites, shapes and spins in r²SCAN and HSE06, on an earlier build. HSE06 relaxed those starts. To find two states that a downhill path joins, one charge's structure is then given the other charge and relaxed. Each method relaxed both states at those spins, and followed each along the line through the minima, with closed shells kept unpolarised. Lower electronic states were searched for at both minima's structures, and not at the other points. The points take a looser SCF tolerance than the default, which moved a test's energy by under 0.2 meV. Where the carrier leaves its orbital on the defect, the difference of the two curves is extended as a straight line. Levels have Kumagai and Oba's correction (Phys. Rev. B 89, 195205), and count from that method's own band edges. The ions beyond the cell are added, as a second vibration that a point charge displaces, to the relaxation energies, Huang–Rhys factors, light, barriers and cross-sections. Cross-sections follow Alkauskas, Yan and Van de Walle (Phys. Rev. B 90, 075202), on each method's anharmonic curves. All take HSE06's electron–phonon coupling with the bands within 26 meV of the edge, uncorrected for the cell's charge, and a point charge's Sommerfeld factor at HSE06's harmonic mean mass. That analysis is by our own code. There is no spin–orbit coupling, dispersion term, vibrational entropy or narrowing of the gap by vibrations.", "lab_check": {"result": "This kind missed most of the marks that were set before it was compared with measurements. Only its levels passed. The figures are HSE06's, mostly for Si, Ge and GaN, and no gate oxide or silicon nitride was checked.", "levels": "Passed in HSE06 and DD-r²SCAN, and missed in the other two. 55 of 57 were found, and missed by 0.13 eV on average (10% of the gap), and by up to 0.67. DD-r²SCAN's missed by 0.13, HISS's by 0.18 and r²SCAN's by 0.28. Differences within a host missed by 0.14 eV, which is 90% of their mean size, though those over 0.2 eV had the right sign in 93% of pairs. The only three in oxides (Ga₂O₃ and ZnO) were all about 0.4 eV too shallow (34 to 71% of their depth). HSE06's gaps of GaN and AlN are 8% too narrow, and the other hybrids' 5 to 16% too wide. Oxides' gaps may be further off.", "relaxation_energies": "Missed. 20 were too large by 0.17 eV on average (53% of the measured mean), as an offset and not a factor, and the other hybrids' were larger still. In GaN about 0.07 eV of that comes from how the measured ones are defined. Changes within a host were good to 28%, and those over 0.1 eV had the right sign in 96% of pairs. Ten phonon energies were 37% too low, largely as they leave out the ions beyond the cell.", "light": "Missed. All 16 energies were too low, by 0.45 eV on average (17%; DD-r²SCAN's missed by 12% and HISS's by 11%) and by up to 1.3 in ZnO, though changes over 0.2 eV within a host all had the right sign. Ten widths in GaN were within 11% on average, but their order was unreliable.", "cross_sections": "Missed badly. 30 of 44 got a value. The 16 that release under three times their relaxation energy were off by a median factor of 10, and by up to 10⁵. The other 14 were off by a median factor of about 6,000, and by up to 10¹⁰ or more, nearly all too low, as were all 7 at attractive centres.", "barriers": "Missed. The cross-sections' own had a value for only 11, which missed by 0.02 eV on average, or as much as their size. Of the 16 classical barriers on the curves, 8 were under 0.1 eV, and the rest were 0.12 to 2.3 eV. So a high barrier or a small cross-section here doesn't show that the real capture is slow."}, "known_error": "A random sample, of 69 levels of 25 defects, was repeated in HSE06 in a cell about twice as large, at one k-point. In gaps over 2 eV the levels moved by 0.3% of the gap on average, the relaxation energies by 1.5% of their mean and the barriers by 5% of theirs. In narrower gaps those were 1.3%, 7% and 27%, the last mostly in a few cases. Cross-sections typically moved under twofold, but at worst by over 10⁵ (in Ge). By the later, fuller set of those repeats, about one in nine distances between the minima, and one in seven Huang–Rhys factors, moved by 10% or more. Searching 26 crossings in all coordinates changed their barriers by about 20% of their mean, and lowered 5 by over 0.1 eV. In a small cell, VASP's HSE06 repeated 172 sums of the two relaxation energies to 0.3% of their mean in the wider gaps, and to 0.5% in the narrower. In one more it ended in another electronic state, and was 55% higher. A barrier that rests on an extended curve is rough. Searching 61 defects again, with three times the random moves, found a lower state at 7 of their 183 stable charges (4%).", "definitions": "Q is the mass-weighted distance along the straight line from the higher charge's minimum (x = 0) to the lower's (x = 1). A charge's relaxation energy is its energy at the other's structure above its own minimum. Its phonon energy is from the cell's curvature along Q about that minimum, and its Huang–Rhys factor counts the phonons in its relaxation. A barrier on the curves is the least classical energy at which the two states meet, with the carrier at its band's edge. Tunnelling or a crossing off the line can make a real activation energy far lower, and a repulsive centre's field adds to it. Marcus's is (released − λ)²/4λ, for the mean relaxation energy λ, where the two are within twofold. A capture is inverted if it releases more than the final charge's relaxation energy. Light's energies are vertical ones, between the level and that band's edge. They're given where they lie in the gap and both charges keep the carrier on the defect, and don't show that it glows. A width is at half height, for a Gaussian. It takes one vibration along the line for all those in the cell, and so is narrower than they would give wherever soft and stiff ones both take part. A cross-section is for direct capture by many phonons alone, into one final structure, and is the coefficient over √(3kT/m), with the density-of-states mass. It leaves out capture through excited or hydrogen-like states, other vibrations, Auger capture and light, so a real one can be far larger. The carrier is taken to be in its band, though many oxides trap holes by themselves. A host's atom between the sites, with an empty site beside it, has sometimes just swung aside by about 1 Å, with its bonds whole. A small v is a vacancy.", "band_gap_eV": {"HSE06": 6.6, "DD-r²SCAN": 8.05, "HISS": 7.43, "r²SCAN": 5.63}, "level_above_valence_band_eV": {"HSE06": 2.1, "DD-r²SCAN": 3.07, "HISS": 2.67, "r²SCAN": 1.49}, "distance_between_the_minima_u½Å": {"HSE06": 1.56, "DD-r²SCAN": 1.46, "HISS": 1.42, "r²SCAN": 1.61}, "longest_move_of_an_atom_Å": {"HSE06": 0.26, "DD-r²SCAN": 0.23, "HISS": 0.22, "r²SCAN": 0.28}, "part_of_each_relaxation_energy_from_ions_beyond_the_cell_eV": 0.24, "states": [{"charge": 0, "net_spin_μB": 1, "structure_in_HSE06": "One N lies on a 2-fold site of O, with 2 Si at 1.70 Å.", "relaxation_energy_eV": {"HSE06": 1.06, "DD-r²SCAN": 1.14, "HISS": 1.15, "r²SCAN": 0.92}, "phonon_energy_meV": {"HSE06": 55, "DD-r²SCAN": 60, "HISS": 61, "r²SCAN": 51}, "Huang_Rhys_factor": {"HSE06": 17.0, "DD-r²SCAN": 17.0, "HISS": 17.0, "r²SCAN": 15.0}}, {"charge": -1, "net_spin_μB": 0, "structure_in_HSE06": "One N lies on a 2-fold site of O, with 2 Si at 1.61 Å.", "relaxation_energy_eV": {"HSE06": 1.11, "DD-r²SCAN": 1.17, "HISS": 1.18, "r²SCAN": 1.05}, "phonon_energy_meV": {"HSE06": 54, "DD-r²SCAN": 60, "HISS": 62, "r²SCAN": 50}, "Huang_Rhys_factor": {"HSE06": 18.0, "DD-r²SCAN": 17.0, "HISS": 17.0, "r²SCAN": 18.0}}], "electron_capture": {"reaction": "N_O(0) + e⁻ → N_O(-1)", "centre": "neutral", "energy_released_eV": {"HSE06": 4.5, "DD-r²SCAN": 4.98, "HISS": 4.76, "r²SCAN": 4.14}, "barrier_on_the_curves_eV": {"HSE06": "over 2.5", "DD-r²SCAN": "over 2.5", "HISS": "over 2.5", "r²SCAN": "over 2.5"}, "Marcus's_barrier_eV": {"HSE06": "over 2.5", "DD-r²SCAN": "over 2.5", "HISS": "over 2.5", "r²SCAN": "over 2.5"}, "emitted_light_eV": {"HSE06": 3.39, "DD-r²SCAN": 3.81, "HISS": 3.58, "r²SCAN": 3.09}, "its_width_at_0_K_eV": {"HSE06": 0.66, "DD-r²SCAN": 0.69, "HISS": 0.7, "r²SCAN": 0.64}, "absorbed_light_that_frees_the_carrier_eV": {"HSE06": 5.56, "DD-r²SCAN": 6.12, "HISS": 5.91, "r²SCAN": 5.06}, "doubts_on_the_cross_section": "In HSE06 the capture releases over three times its relaxation energy, where one vibration gives far too little, and other routes usually take over.", "direct_multiphonon_cross_section_at_300_K_cm²": {"HSE06": "under 1e-24", "DD-r²SCAN": "under 1e-24", "HISS": "under 1e-24", "r²SCAN": "under 1e-24"}, "in_HSE06": {"coupling_eV_per_u½Å": 0.039, "coupling_taken_at": "N_O(-1)", "Sommerfeld_factor_at_300_K": 1.0}}, "hole_capture": {"reaction": "N_O(-1) + h⁺ → N_O(0)", "centre": "attractive", "energy_released_eV": {"HSE06": 2.1, "DD-r²SCAN": 3.07, "HISS": 2.67, "r²SCAN": 1.49}, "barrier_rests_on_an_extended_curve_in": "HSE06, DD-r²SCAN, HISS and r²SCAN", "Marcus's_barrier_eV": {"HSE06": 0.24, "DD-r²SCAN": 0.79, "HISS": 0.49, "r²SCAN": 0.06}, "emitted_light_eV": {"HSE06": 1.04, "DD-r²SCAN": 1.92, "HISS": 1.52, "r²SCAN": 0.57}, "its_width_at_0_K_eV": {"HSE06": 0.61, "DD-r²SCAN": 0.67, "HISS": 0.68}, "absorbed_light_that_frees_the_carrier_eV": {"HSE06": 3.21, "DD-r²SCAN": 4.23, "HISS": 3.85, "r²SCAN": 2.54}, "doubts_on_the_cross_section": "An attractive centre often captures much faster through its hydrogen-like states. A value over 1.8e-14 cm² passes what s-wave scattering allows at 300 K, so it only shows that the capture is very fast.", "direct_multiphonon_cross_section_at_300_K_cm²": {"HSE06": 6.1e-15, "DD-r²SCAN": 1.6e-18, "HISS": 1.6e-16, "r²SCAN": 1.3e-13}, "its_range_among_the_hybrids_in_decades": 3.6, "in_HSE06": {"coupling_eV_per_u½Å": 0.052, "coupling_taken_at": "N_O(0)", "Sommerfeld_factor_at_300_K": 41.0, "coefficient_at_300_K_cm³_per_s": 4.7e-08, "cross_section_cm²": {"150 K": 7.7e-15, "450 K": 7.7e-15}, "its_activation_energy_near_300_K_eV": 0.01}}, "agreement_between_methods": {"the_level_lies": {"in the gap's lower half": "HSE06, DD-r²SCAN, HISS and r²SCAN"}, "the_lower_barrier_on_the_curves_is": {"the hole's": "HSE06, DD-r²SCAN, HISS and r²SCAN"}, "the_electron's_capture_is": {"inverted": "HSE06, DD-r²SCAN, HISS and r²SCAN"}, "the_hole's_capture_is": {"inverted": "HSE06, DD-r²SCAN, HISS and r²SCAN"}, "range_of_λ_among_the_hybrids_as_percent_of_its_mean": 7}, "atoms_in_HSE06": {"orbital_that_takes_the_carrier": "By Löwdin's projections at x = 0.5 and one k-point, which can make like atoms differ, it has 72% on N1 (mostly p), 6% on N2 (mostly p) and 6% on N3 (mostly p), and 0% on the half of the atoms that is furthest from the defect.", "bonds_and_near_distances_that_change_most_Å_from_0_to_-1": ["Si2–N1 1.696 → 1.614", "Si1–N1 1.696 → 1.614", "N2–Si2 1.725 → 1.769", "N3–Si1 1.725 → 1.769", "N4–Si1 1.720 → 1.764", "N5–Si2 1.720 → 1.764"], "columns": "atom | place at x = 0, in Å from the defect's middle | move to x = 1, in Å | moments at x = 0 and 1, in μB | Bader charges likewise", "nearest_atoms": ["N1 | 0.00 0.00 0.00 | 0.00 0.24 -0.08 | 0.71 0.00 | -1.69 -2.33", "Si1 | -1.62 -0.22 -0.43 | 0.10 0.05 0.01 | 0.05 0.00 | 3.20 3.19", "Si2 | 1.62 -0.22 -0.43 | -0.10 0.05 0.01 | 0.05 0.00 | 3.20 3.19", "N2 | 1.98 -1.73 0.32 | -0.01 0.02 -0.01 | 0.05 0.00 | -2.37 -2.40", "N3 | -1.98 -1.73 0.32 | 0.00 0.02 -0.01 | 0.05 0.00 | -2.37 -2.40", "N4 | -2.53 1.04 0.31 | -0.09 -0.03 -0.01 | 0.03 0.00 | -2.38 -2.40", "N5 | 2.53 1.04 0.31 | 0.09 -0.03 -0.01 | 0.03 0.00 | -2.38 -2.40"]}, "curves_in_HSE06": {"columns": "x | Q in u½Å | the cell's energy in eV above its own minimum, of N_O(0) | of N_O(-1). Brackets mark a point that the curve leaves out, as one charge's electrons are changing their state there or before it, and a dash one that wasn't obtained.", "points": ["-1.74 | -2.72 | 2.591 | 6.158", "-1.27 | -1.99 | 1.394 | 4.326", "-0.83 | -1.30 | 0.598 | 2.858", "-0.40 | -0.63 | 0.142 | 1.702", "0.00 | 0.00 | 0.000 | 0.868", "0.25 | 0.39 | 0.054 | 0.488", "0.50 | 0.78 | 0.215 | 0.216", "0.75 | 1.17 | 0.475 | 0.054", "1.00 | 1.56 | 0.818 | 0.000", "1.40 | 2.20 | (1.439) | 0.135", "1.85 | 2.90 | – | 0.589", "2.33 | 3.64 | – | 1.385", "2.85 | 4.46 | – | 2.583"]}, "host_crystal": {"primitive_cell_Å": ["0.0000 0.0000 4.8559", "4.4423 2.7505 0.0000", "-4.4423 2.7505 0.0000"], "supercell_matrix": [[-2, 2, 1], [-2, -2, -1], [0, -2, 1]], "nearest_image_Å": 13.5, "means_over_directions_in_r²SCAN": {"optical_permittivity": 3.21, "static_permittivity": 5.98, "mean_longitudinal_optical_phonon_meV": 130}, "masses_of_one_band_and_valley_in_HSE06": {"electron": {"density_of_states": 0.46, "harmonic_mean": 0.46}, "hole": {"density_of_states": 2.3, "harmonic_mean": 2.3}}}, "run_times": ["HSE06 relaxation and search for lower electronic states in our DFT code, 3 runs (160 atoms): 19 to 23 s each on one H100.", "HSE06 in our DFT code: both charges' relaxations, the points of both curves, and the searches for lower electronic states (160 atoms): 135 s on one H100.", "HSE06 relaxation of the perfect supercell, and band edges in the primitive cell, in our DFT code (160 atoms): 15 s on one H200.", "HSE06 electron–phonon couplings with the band edges in our DFT code (160 atoms): 121 s on one H100.", "DD-r²SCAN in our DFT code: both charges' relaxations, the points of both curves, and the searches for lower electronic states (160 atoms): 191 s on one H100.", "DD-r²SCAN relaxation of the perfect supercell, and band edges in the primitive cell, in our DFT code (160 atoms): 26 s on one H200.", "HISS in our DFT code: both charges' relaxations, the points of both curves, and the searches for lower electronic states (160 atoms): 250 s on one H100.", "HISS relaxation of the perfect supercell, and band edges in the primitive cell, in our DFT code (160 atoms): 36 s on one H200.", "r²SCAN in our DFT code: both charges' relaxations, the points of both curves, and the searches for lower electronic states (160 atoms): 566 s on 32 vCPUs (AMD EPYC 9755).", "r²SCAN relaxation of the perfect supercell, and band edges in the primitive cell, in our DFT code (160 atoms): 18 s on 32 vCPUs (AMD EPYC)."]}